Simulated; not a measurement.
{"formula": "InRhIrO6", "space_group": "P-31c", "property": "orbital make-up of the electronic states", "method": {"name": "r²SCAN, with Löwdin's projections of the states", "program": "our DFT code", "known_error": "In our tests on 61 crystals, our DFT code and VASP agreed within 0.05 eV on a centre and 1 point on a share nine times in ten, but another choice of orbitals often changes a share by 10 to 60% of itself, and typically moves a centre by 0.1 eV, or by 0.3 for an early metal's d and 0.7 for a metal's p."}, "notes": ["Our DFT code projects the states on free atoms' orbitals, made orthogonal by Löwdin's method, and our own script averages over energy, so counts and shares are approximate.", "A shell's centre is the mean energy of the middle 80% of its filled states, over all its element's atoms, and its marks are the means around their 10% and 90% points. Its count includes its share of the bonds, so a formally empty shell has one too.", "What a shell has below the lowest energy that is counted, as in the 2s bands of N, O and F, is left out, so its count can be short.", "Energies are from the Fermi level, and states are counted down to −12 eV, or −17 for In 5s. A shell may have gaps between its marks, so its centre is a mean and needn't be a level. Weight in a distant band can pull a mark far out, and the centre too.", "Densities of states are of both spins, and are converged to about 5%, except beside narrow peaks and in dips. Those at the Fermi level are averaged over about 0.1 eV, so beside a steep edge they take in its tail.", "The rest of the states lies in shells that aren't named, such as most elements' outer s, or in no orbital, as between the atoms. Most metals' empty p shells aren't projected on, so their neighbours' counts and shares take in part of that weight.", "These states are calculated without spin–orbit coupling, which would split In 5p and Ir 5d.", "The remaining notes are on the crystal's structure and ground state.", "Without a U, r²SCAN can turn an insulating oxide or halide with moments into a metal.", "The magnetic orders were compared without spin–orbit coupling, which is strong on Rh and Ir, and can change which is lowest.", "r²SCAN can give a metal moments that are too large, or that the real one lacks, and can choose the wrong order."], "caution": "The crystal's structure or ground state is in some doubt; see the notes after the results.", "structure": {"cell": {"a": 5.118, "c": 9.149}, "sites": [["In", "2b", 0, 0, 0], ["Rh", "2c", "1/3", "2/3", 0.25], ["Ir", "2d", "2/3", "1/3", 0.25], ["O", "12i", 0.0057, 0.3571, 0.6332]], "relaxed_in": "r²SCAN", "starting_structure": "a calculated one from the Alexandria database"}, "values": {"filled_shells": {"In 5s": {"electrons_per_atom": 0.5, "centre_eV": -6.18, "lower_mark_eV": -8.1, "upper_mark_eV": -1.4}, "In 5p": {"electrons_per_atom": 0.7, "centre_eV": -5.06, "lower_mark_eV": -7.3, "upper_mark_eV": -1.4}, "Rh 4d": {"electrons_per_atom": 7.0, "centre_eV": -3.05, "lower_mark_eV": -6.7, "upper_mark_eV": -0.3}, "Ir 5d": {"electrons_per_atom": 6.3, "centre_eV": -4.49, "lower_mark_eV": -7.3, "upper_mark_eV": -0.5}, "O 2p": {"electrons_per_atom": 4.8, "centre_eV": -4.07, "lower_mark_eV": -7.0, "upper_mark_eV": -1.2}}, "states_at_the_fermi_level_per_eV_per_atom": 0.21, "mean_states_per_eV_per_atom_in_ranges_from_the_fermi_level": {"−1.5 to 0 eV": 0.6, "−0.3 to 0 eV": 0.65, "0 to 0.3 eV": 0.21, "0 to 1.5 eV": 0.22}, "shares_at_the_fermi_level_percent": {"O 2p": 45, "Rh 4d": 34, "Ir 5d": 17, "In 5p": 1, "In 5s": 1, "the rest": 2}, "states_at_the_fermi_level_per_eV_per_atom_of_its_element": {"In 5s": 0.015, "In 5p": 0.018, "Rh 4d": 0.65, "Ir 5d": 0.32, "O 2p": 0.14}}, "ground_state": {"method": "r²SCAN", "program": "our DFT code", "energy_above_hull_meV_per_atom": 100, "magnetic_order": "ferromagnetic", "kind_of_order_is_decided_in_this_method": false}, "notes_on_the_results": {"notes": ["Within 1.5 eV of the Fermi level the density of states, per eV and atom and averaged over about 0.1 eV, is highest (1.19) at −0.30 eV. It stays above half of that from −0.53 to −0.18 eV. Unaveraged, it is under 0.002, as in a gap or a very light band, from about +0.99 to +1.64 eV.", "The remaining notes are on the crystal's structure and ground state.", "The magnetic order is undecided, since the lowest states are too close to rank with confidence.", "The Rh and Ir ions lie on a symmetry axis and, by a rough count from the net moment, may have their d level partly filled, and no run started from a Jahn–Teller distortion that alternates from ion to ion. So r²SCAN could have missed a gap that needs such a distortion, or an order of the orbitals or charges."]}, "run_times": {"this_property": ["Our DFT code, r²SCAN single point with density of states (18 atoms, 256 k-points, 1,575-point k-mesh for the density of states, spin-polarised): 68 s on 16 vCPUs (Intel Xeon)."]}}